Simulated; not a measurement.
{"formula": "Zr5AuIn4", "space_group": "P4/mmm", "property": "relaxed structure and formation energy", "method": {"name": "r²SCAN", "program": "our DFT code", "known_error": "On alloys and other crystals with few anions or none in our tests, it missed measured formation enthalpies by 0.05 eV per atom and volumes by 1.5% on average. Its competing phases and elements may have used one too. Put on one zero, their energies agreed within 0.13 meV per atom in nine of ten, but about one magnetic run in fifty ended in another state."}, "notes": ["A learned potential took the relaxation's first steps, and DFT finished it. No distortion of lower symmetry was looked for, except any that an order of spins or orbitals brings, so the crystal may be unstable against one.", "The values with spin–orbit coupling rest on a further run, with no atom moved. All the others leave it out. In our tests on six compounds, our DFT code and VASP differed by 0.01 eV per atom on average in the coupling's effect on the formation energy.", "The hull is built from a list of measured and predicted phases of these elements, in the same method. Most of those were relaxed by a learned potential and then loosely by DFT, which in a few left the potential's cell as it was.", "In our tests the cohesive energies of 22 transition metals missed by 0.4 eV per atom on average, and a compound carries its elements' errors in proportion.", "The states at the Fermi level are averaged over about 0.1 eV.", "A label such as Zr1 counts that element's sites, in the structure's order.", "The formation energy is relative to ω-Zr (lower in r²SCAN than its usual form), fcc Au and tetragonal In.", "Our list of phases has no other structure of this formula, so none was compared."], "values": {"formation_energy_eV_per_atom": -0.461, "energy_above_hull_meV_per_atom": 7, "cohesive_energy_eV_per_atom": 4.61, "band_gap_eV": 0.0, "states_at_fermi_level_per_eV_per_atom": 0.55, "unenhanced_sommerfeld_coefficient_mJ_per_K2_per_mol_of_atoms": 1.29, "density_g_per_cm3": 8.62, "volume_Å3_per_atom": 21.43, "magnetic_order": "none", "formation_energy_with_spin_orbit_eV_per_atom": -0.472, "band_gap_with_spin_orbit_eV": 0.0, "states_at_fermi_level_with_spin_orbit_per_eV_per_atom": 0.56, "dimensions_of_bonding": 3, "is_polar": false, "nearest_neighbours_Å": {"Zr–Au": 2.97, "Zr–In": 3.14}, "neighbours": {"Zr1": "8 In at 3.14 Å and 4 Zr at 3.14 Å [cuboctahedron]", "Zr2": "8 In (4 at 3.14 and 4 at 3.15 Å) and 4 Zr at 3.14 Å [cuboctahedron]", "Zr3": "4 Au at 2.97 Å, 4 In at 3.14 Å and 4 Zr at 3.14 Å [cuboctahedron]", "Au": "8 Zr at 2.97 Å and 4 Au at 3.14 Å [cuboctahedron]", "In1": "8 Zr (4 at 3.14 and 4 at 3.15 Å) and 4 In at 3.14 Å [cuboctahedron]", "In2": "8 Zr at 3.14 Å and 4 In at 3.14 Å [cuboctahedron]"}, "lowest_mixture_of_other_formulas": [{"formula": "ZrIn", "space_group": "P4/mmm", "share_of_atoms": 0.55, "formation_energy_eV_per_atom": -0.434, "structure_is_from": "the Materials Project"}, {"formula": "Zr2Au2In", "space_group": "P4_2/mnm", "share_of_atoms": 0.25, "formation_energy_eV_per_atom": -0.615, "structure_is_from": "the Materials Project"}, {"formula": "Zr5In3", "space_group": "I4/mcm", "share_of_atoms": 0.2, "formation_energy_eV_per_atom": -0.375, "structure_is_by_analogy": true}], "energy_above_that_mixture_meV_per_atom": 7}, "structure": {"cell": {"a": 3.142, "c": 21.702}, "sites": [["Zr", "1a", 0, 0, 0], ["Zr", "2g", 0, 0, 0.205], ["Zr", "2g", 0, 0, 0.409], ["Au", "1d", 0.5, 0.5, 0.5], ["In", "2h", 0.5, 0.5, 0.1024], ["In", "2h", 0.5, 0.5, 0.307]], "relaxed_in": "r²SCAN", "before_relaxation": {"source": "a calculated one from the Alexandria database", "space_group": "P4/mmm", "cell": {"a": 3.149, "c": 21.832}, "sites": [["Zr", "1a", 0, 0, 0], ["Zr", "2g", 0, 0, 0.2044], ["Zr", "2g", 0, 0, 0.4082], ["Au", "1d", 0.5, 0.5, 0.5], ["In", "2h", 0.5, 0.5, 0.1022], ["In", "2h", 0.5, 0.5, 0.3063]]}}, "notes_on_the_results": {"notes": ["The relaxed crystal is itself among the listed phases, one from Alexandria.", "No lower state came from starting with parallel or opposed spins."]}, "run_times": {"relaxation_and_ground_state": ["The learned potential PET-MAD, first guess at the structure, which DFT may not use (10 atoms): 12 s on 4 vCPUs (AMD EPYC).", "Our DFT code, r²SCAN single point, 12 runs: from 8 s (10 atoms, 144 k-points, light settings) to 49 s (10 atoms, 144 k-points, spin-polarised, light settings) on 4 vCPUs (AMD EPYC), summing to 4.1 min.", "Our DFT code, r²SCAN single point, 2 runs (20 atoms, 81 k-points, spin-polarised, light settings): 12 to 15 s each on 16 vCPUs (AMD EPYC).", "Our DFT code, r²SCAN relaxation, 2 runs (10 atoms): 11 s (196 k-points, 5 steps) and 15 s (484 k-points, 4 steps) on 16 vCPUs (AMD EPYC).", "Our DFT code, r²SCAN single point with band energies (10 atoms, 200 k-points, bands at 120 k-points): 12 s on 16 vCPUs (AMD EPYC).", "Our DFT code, r²SCAN single point with density of states (10 atoms, 98 k-points, 784-point k-mesh for the density of states): 14 s on 4 vCPUs (AMD EPYC).", "Our DFT code, r²SCAN+SOC single point with density of states (10 atoms, 98 k-points, 784-point k-mesh for the density of states): 29 s on 16 vCPUs (AMD EPYC).", "Together these used 43 vCPU-minutes."]}}